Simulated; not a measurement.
{"formula": "La3HfBi5", "space_group": "P6_3/mcm", "property": "surface energy and work function", "of": {"face": "(0 0 0 1)", "termination": "half a plane of HfBi2, with La3Bi3 at 1.63 Å beneath it as cut"}, "method": {"name": "r²SCAN+rVV10 on a slab", "program": "dft", "known_error": "In our r²SCAN tests, work functions were 0.2 eV too low on average and up to 0.7 (37 faces of 16 crystals), and five elements' mean surface energies within 21% of measurement; compounds' are untested."}, "notes": ["The surface stress is rough: in our test on one face of a metal, it went from 0.8 to 1.9 N/m with the mesh and the thickness.", "The cut leaves half of one plane on each side, and a face that ends in a whole plane can have very different values.", "The slab is bare and stoichiometric. A learned potential (PET-OMat) chose its cut and starting positions, from which r²SCAN+rVV10 relaxed it. A reconstruction may have been missed, and no other thickness was tried.", "The values leave out spin–orbit coupling."], "values": {"surface_energy_J_per_m2": 1.02, "work_function_eV": 3.73, "tensile_surface_stress_averaged_over_directions_N_per_m": 0.3, "outer_atoms_move_out_from_slab_middle_A": {"Hf": -0.4, "Bi": -0.17}}, "structure": {"cell": {"a": 9.812, "c": 6.507}, "sites": [["La", "6g", 0.3811, 0, 0.25], ["Hf", "2b", 0, 0, 0], ["Bi", "4d", "1/3", "2/3", 0], ["Bi", "6g", 0.7416, 0, 0.25]], "relaxed_in": "r²SCAN+rVV10", "starting_structure": "a measured one from the Crystallography Open Database", "slab": {"atoms": 72, "thickness_A": 13.0, "surface_cell": {"a": 9.81, "b": 17.0, "gamma": 90.0}}}, "ground_state": {"method": "r²SCAN+rVV10", "program": "dft", "energy_above_hull_meV_per_atom": 0, "magnetic_order": "none"}, "notes_on_the_results": {"notes": ["The cut breaks 14.4 La–Bi (3.47 Å), 3.6 Hf–Bi (3.01 Å), 3.6 La–La (4.00 Å), 2.4 Bi–Bi (3.25 Å) and 1.2 Hf–Hf (3.25 Å) bonds per nm², for the two new faces together.", "Another cut of this face gives 1.04 J/m², as the mean of its two sides."]}, "run_times": {"this_property": ["The learned potential PET-OMat, first guess at the structure, which DFT may not use (18 atoms): 10 s on 4 vCPUs (AMD EPYC).", "The learned potential PET-OMat, screening and relaxations of candidate slabs, 3 runs (at most 112 atoms): from 47 s (1 face) to 5.0 min (11 faces) on 16 vCPUs, summing to 6.9 min.", "r²SCAN+rVV10 relaxation in a fixed cell, 5 runs (cell with vacuum): from 46 s (36 atoms, 16 k-points, 6 steps) to 5.3 min (72 atoms, 12 k-points, 7 steps) on 16 vCPUs (Intel Xeon), summing to 12 min.", "r²SCAN+rVV10 single point, 9 runs: from 25 s (18 atoms, 360 k-points) to 4.9 min (72 atoms, 24 k-points, cell with vacuum) on 16 vCPUs (Intel Xeon), summing to 18 min.", "Together these used 9.9 vCPU-hours.", "These runs were for 5 cuts of its faces together."]}}